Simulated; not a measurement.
{"formula": "MnVO(PO4)", "space_group": "P-1", "property": "altermagnetism and spin splitting", "method": {"name": "r²SCAN+U (U = 1.7 eV on Mn and 1 eV on V)", "program": "dft", "known_error": "Its classing of a given order agreed with a second analysis for all 137 antiferromagnets in our tests, so it is as sure as the calculated order and structure."}, "notes": ["In the calculated order, spins are opposed in all of the Mn–V pairs at 3.03 Å and in all of the Mn–Mn pairs at 3.03 Å. The real crystal's pattern can be another.", "The remaining notes are on the crystal's structure and ground state.", "In our tests on oxides, the gap in r²SCAN with a U missed measured ones by 0.5 eV on average, and was about as often too wide as too narrow.", "r²SCAN+U can choose the wrong magnetic order, or give one to a crystal that really has none."], "values": {"is_altermagnet": false, "largest_spin_moment_within_a_sphere_μB": 4.07}, "structure": {"cell": {"a": 5.065, "b": 6.433, "c": 6.524, "alpha": 109.55, "beta": 107.04, "gamma": 98.56}, "sites": [["Mn", "2i", 0.1196, 0.244, 0.0317], ["V", "2i", 0.3375, 0.8666, 0.7401], ["P", "2i", 0.3371, 0.3147, 0.61], ["O", "2i", 0.0919, 0.288, 0.3881], ["O", "2i", 0.2255, 0.1664, 0.7262], ["O", "2i", 0.2743, 0.9603, 0.045], ["O", "2i", 0.4093, 0.7583, 0.4464], ["O", "2i", 0.4407, 0.5699, 0.7826]], "relaxed_in": "r²SCAN+U (U = 1.7 eV on Mn and 1 eV on V)", "starting_structure": "a calculated one from the Open Quantum Materials Database"}, "ground_state": {"method": "r²SCAN+U", "program": "dft", "energy_above_hull_meV_per_atom": 49, "magnetic_order": "antiferromagnetic"}, "notes_on_the_results": {"notes": ["It isn't an altermagnet, since a translation takes one spin's atoms to the other's, which makes the two spins' bands the same at every k-point. None of the orders that were searched is one."]}}